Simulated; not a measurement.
{"formula": "LiH2I", "space_group": "Cmcm", "property": "band gap", "method": {"name": "HSE06, without phonons or spin–orbit coupling, but for the values that name the coupling", "program": "dft"}, "notes": ["HSE06's band edges were sought on its k-mesh, at points where the ground state's bands lie at or near their edges, and where its own levels pointed to a narrower gap. So a place that symmetry doesn't fix is usually taken from those bands, and is only rough.", "The change that spin–orbit coupling makes to the gap is from HSE06 made self-consistent with it.", "Coordinates of k are in the reciprocal axes of the conventional cell."], "structure": {"cell": {"a": 4.666, "b": 13.619, "c": 4.976}, "sites": [["Li", "4c", 0, 0.2396, 0.25], ["H", "8f", 0, 0.4379, 0.6751], ["I", "4c", 0, 0.852, 0.25]], "relaxed_in": "r²SCAN+rVV10", "starting_structure": "a calculated one from the Alexandria database"}, "values": {"band_gap_eV": 6.08, "gap_type": "indirect", "valence_top_at": "near k = (0.22, 0, 0)", "conduction_bottom_at": "near k = (0, 1, 0.33)", "least_direct_gap_eV": 6.3, "least_direct_gap_at": "near k = (0, 1, 0.33)", "band_gap_with_spin_orbit_eV": 5.87, "least_direct_gap_with_spin_orbit_eV": 6.04}, "ground_state": {"method": "r²SCAN+rVV10", "program": "dft", "energy_above_hull_meV_per_atom": 22, "band_gap_eV": 5.59, "band_gap_with_spin_orbit_eV": 5.41, "magnetic_order": "none"}, "notes_on_the_results": {"on_the_method": {"known_error": "In our tests on 19 halides to which it gave over 6 eV, HSE06 was 2 eV narrower than the measured gap on average."}}, "run_times": {"this_property": ["HSE06 single point with band energies, 2 runs (8 atoms, 36 k-points): 8 s (bands at 2 k-points) and 10 s (bands at 9 k-points) on 16 vCPUs (Intel Xeon).", "HSE06+SOC single point with band energies (8 atoms, 36 k-points, bands at 2 k-points): 40 s on 16 vCPUs (Intel Xeon).", "Together these used 15 vCPU-minutes."]}}